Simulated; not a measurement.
{"formula": "Li5FeF8", "space_group": "Cmmm", "property": "band gap", "method": {"name": "HSE06, without phonons or spin–orbit coupling", "program": "dft", "known_error": "In our tests on 44 magnetic insulators of 3d metals, HSE06 missed the measured gap, mostly an edge of absorption, by 0.7 eV on average, and was usually too wide."}, "notes": ["Whether the gap is direct is judged in the zone of the magnetic cell, which is twice as large as the crystal's primitive cell and folds its bands.", "Excitations within a partly filled d shell can absorb light far below this gap.", "The remaining notes are on the crystal's structure and ground state.", "r²SCAN+U can choose the wrong magnetic order, or give one to a crystal that really has none."], "caution": "The crystal's structure or ground state is in some doubt; see the notes after the results.", "values": {"band_gap_eV": 5.15, "gap_type": "direct", "least_direct_gap_eV": 5.15, "sizes_of_the_largest_moments_within_atomic_spheres_μB": {"Fe": 4.09}}, "structure": {"cell": {"a": 5.714, "b": 8.236, "c": 5.88}, "sites": [["Li", "2a", 0, 0, 0], ["Li", "8m", 0.25, 0.25, 0.2238], ["Fe", "2d", 0, 0, 0.5], ["F", "4i", 0, 0.2331, 0], ["F", "4j", 0, 0.2353, 0.5], ["F", "8o", 0.2273, 0, 0.258]], "relaxed_in": "r²SCAN+U (U = 2.5 eV on Fe)", "starting_structure": "a calculated one from the Materials Project"}, "ground_state": {"method": "r²SCAN+U", "program": "dft", "energy_above_hull_meV_per_atom": 47, "band_gap_eV": 3.8, "magnetic_order": "antiferromagnetic", "kind_of_order_is_decided_in_this_method": false}, "notes_on_the_results": {"notes": ["The remaining notes are on the crystal's structure and ground state.", "The magnetic order is undecided, since the lowest states are too close to rank with confidence.", "The gap depends on the order: in r²SCAN+U and on the same k-points, another state, with a net moment of 5.0 μB per formula unit, has a gap that is 0.16 eV narrower."]}, "run_times": {"this_property": ["HSE06 single point with band energies (28 atoms, 24 k-points, bands at 3 k-points, spin-polarised): 43 s on 16 vCPUs (Intel Xeon)."]}}